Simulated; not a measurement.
{"formula": "Mg2Au3In", "space_group": "P4/mmm", "property": "orbital make-up of the electronic states", "method": {"name": "r²SCAN, with Löwdin's projections of the states", "program": "our DFT code", "known_error": "In our tests on 61 crystals, our DFT code and VASP agreed within 0.05 eV on a centre and 1 point on a share nine times in ten, but another choice of orbitals often changes a share by 10 to 60% of itself, and typically moves a centre by 0.1 eV, or by 0.3 for an early metal's d and 0.7 for a metal's p."}, "notes": ["Our DFT code projects the states on free atoms' orbitals, made orthogonal by Löwdin's method, and our own script averages over energy, so counts and shares are approximate.", "A shell's centre is the mean energy of the middle 80% of its filled states, over all its element's atoms, and its marks are the means around their 10% and 90% points. Its count includes its share of the bonds, so a formally empty shell has one too.", "Energies are from the Fermi level, and states are counted down to −12 eV, or −17 for In 5s and In 5p. A shell may have gaps between its marks, so its centre is a mean and needn't be a level. Weight in a distant band can pull a mark far out, and the centre too.", "Densities of states are of both spins, and are converged to about 5%, except beside narrow peaks and in dips. Those at the Fermi level are averaged over about 0.1 eV, so beside a steep edge they take in its tail.", "These states are calculated without spin–orbit coupling, which would split Au 5d and In 5p."], "caution": "Some of these results are doubtful; see the notes after them.", "structure": {"cell": {"a": 3.347, "c": 9.86}, "sites": [["Mg", "2g", 0, 0, 0.16], ["Au", "1c", 0.5, 0.5, 0], ["Au", "2h", 0.5, 0.5, 0.3138], ["In", "1b", 0, 0, 0.5]], "relaxed_in": "r²SCAN", "starting_structure": "a calculated one from the Alexandria database"}, "values": {"filled_shells": {"Au 5d": {"electrons_per_atom": 9.8, "centre_eV": -5.04, "lower_mark_eV": -6.1, "upper_mark_eV": -3.8}, "In 5s": {"electrons_per_atom": 1.4, "centre_eV": -5.5, "lower_mark_eV": -9.2, "upper_mark_eV": -0.8}, "In 5p": {"electrons_per_atom": 2.4, "centre_eV": -4.03, "lower_mark_eV": -7.9, "upper_mark_eV": -0.7}}, "states_at_the_fermi_level_per_eV_per_atom": 0.27, "mean_states_per_eV_per_atom_in_ranges_from_the_fermi_level": {"−1.5 to 0 eV": 0.28, "−0.3 to 0 eV": 0.29, "0 to 0.3 eV": 0.27, "0 to 1.5 eV": 0.29}, "shares_at_the_fermi_level_percent": {"In 5p": 20, "In 5s": 12, "Au 5d": 10, "the rest": 58}, "states_at_the_fermi_level_per_eV_per_atom_of_its_element": {"Au 5d": 0.055, "In 5s": 0.19, "In 5p": 0.33}}, "ground_state": {"method": "r²SCAN", "program": "our DFT code", "energy_above_hull_meV_per_atom": 38, "magnetic_order": "none"}, "notes_on_the_results": {"notes": ["Within 1.5 eV of the Fermi level the density of states, per eV and atom and averaged over about 0.1 eV, is highest (0.36) at +1.20 eV. Within 1.5 eV of the Fermi level it is lowest (0.24) at +0.75 eV.", "The rest of the states lies in shells that aren't named, such as most elements' outer s, or in no orbital, as between the atoms. At the Fermi level it is so large that the named shells are a poor description. Most metals' empty p shells aren't projected on, so their neighbours' counts and shares take in part of that weight."]}, "run_times": {"this_property": ["Our DFT code, r²SCAN single point with density of states (6 atoms, 484 k-points, 2,800-point k-mesh for the density of states): 24 s on 4 vCPUs (AMD EPYC)."]}}